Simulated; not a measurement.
{"what": "The passage of one K atom through monolayer 1H-MoS₂ with Re in place of one Mo.", "series": ["Metals through monolayer 1H-MoS₂ with Re in place of one Mo (the metal changes)", "K through openings in monolayer 1H-MoS₂ (the opening changes)"], "method": "Plane-wave PAW DFT in our DFT code, with a smooth cutoff about 450 eV, Gaussian smearing of 0.01 eV, a dipole correction and a search for lower electronic states at each minimum and top. Structures, and every value that names no other method, are from r²SCAN+rVV10 on Γ alone, at its own lattice constant. The values of HSE06+rVV10, rev-vdW-DF2, RPBE are single points at those structures, and not their own minima or saddles. HSE06's rVV10 has our DFT code's own fitted damping. RPBE has no dispersion. Each value under energies includes the change that r²SCAN+rVV10 gave on a Γ-centred 3×3 k-mesh. The periodic cell is neutral, with one guest, and the sheet free-standing, with no substrate, metal film or field. Energies are static, with no zero-point or thermal terms, and with collinear spin and no spin–orbit coupling.", "search": "The learned potential PET-MAD-S 1.6 proposed the structures: it dropped the atom on up to ten spots of each face (or of one, where they're alike) and put it at 16 random places in the sheet, all within 2.4 Å of the defect's middle, and relaxed 9 ways through, of which 3 had their minima relaxed in DFT. The minima and tops given here were then relaxed in r²SCAN+rVV10, with every atom free and the cell fixed, the tops by a climbing elastic band. The atom was also dropped into the widest channel in r²SCAN+rVV10 itself. The path is the lowest over all those hops, which may be joined through copies by symmetry. Hops that looked far lower than the highest weren't climbed. No path was tried on which the atom stays behind in place of one of the sheet's, so a lower route may exist. The landings and the path were chosen on the coarser k-mesh. In choosing the deepest minimum, one more within 0.15 eV of the lowest was also compared on the finer one.", "lab_check": "The barriers are unchecked, as we found no measured one for a metal's passage through a known opening. Against related measurements, mostly on supported sheets or bulk crystals, r²SCAN+rVV10 missed two of our marks. Taking a top under the free atom's energy plus 0.3 eV as passable, it gave 4 of 5 reported outcomes (3 of them inferred with DFT's help), but not the only one that was blocked, Au at bilayer silica. For K on graphene it gave a binding 46% (0.46 eV) stronger, and a height just over 7% lower, than those on graphite, against marks of 25% and 7%. It met our marks on 6 bond lengths in graphene's holes (1.2% off on average; 4 are EXAFS fits of N-doped carbon powders) and on adatoms' sites and magnetism (5 of 6 right, but not Co's site).", "known_errors": "The search can miss a lower path or minimum. A second one, with other random starts and twice the effort, moved 5 of 58 random cases' barriers by over 0.1 eV: one down by 0.4 eV (53%), and four up by 8 to 14%. Another learned potential led DFT to a barrier over 0.1 eV lower in 2 of 27 (by 4 to 5%), and to such a deeper minimum in 1 of 28 (by 7% of its binding). Cells about twice as large moved 10 barriers by 0.05 eV on average (1.5% of their mean, but 45% of the smallest), and their binding energies by up to 7%, though the cases that depend most on the k-mesh weren't among them. In 4 cases VASP, on the same structures, differed by up to 0.02 eV in the barrier (at most 8%) and up to 0.13 eV in the binding energy (29% of that one).", "definitions": "A minimum counts if the guest has pulled none of the sheet's atoms from its place and lies within 3.2 Å of the defect's axis, or else only where no other was found. A landing is the lowest such one that an atom dropped from that side relaxed into, which can lie within the sheet, or at which the proposed paths stopped at over 2.1 Å from the middle on that side, if the way from there has the same top. A barrier is the path's top over that landing, so it leaves out the energy to get away again afterwards. The binding energy is the free atom's and the empty sheet's, less that of the deepest minimum that counts, which needn't lie on the path. A height is over the sheet's middle plane, as that lies about the atom. The solid metal is bcc K.", "empty_sheet": {"cell": "Mo26S54Re1", "unstrained_lattice_constant_A": 3.172, "faces_are_alike": true, "widest_straight_channel_radius_to_the_nuclei_A": 1.83, "cell_moment_muB": {"r²SCAN+rVV10": 1.0, "HSE06+rVV10": 1.0, "rev-vdW-DF2": 1.0, "RPBE": 1.0}, "about_the_moments": "On the finer k-mesh r²SCAN+rVV10 gives the cell 0.78 μB, so these moments, and the splitting of any levels, come partly from the coarser one.", "highest_filled_and_lowest_empty_level_from_the_upper_vacuum_eV": {"r²SCAN+rVV10": [-4.59, -4.41], "HSE06+rVV10": [-4.72, -4.29]}, "about": "This is the lowest form that was found from starts near the plain cut. One whose atoms have hopped to other sites could be lower.", "largest_move_as_the_opening_relaxed_A": 0.03}, "free_atom_moment_muB": {"r²SCAN+rVV10": 1.0, "HSE06+rVV10": 1.0, "rev-vdW-DF2": 1.0, "RPBE": 1.0}, "energies": {"barrier_from_above_eV": {"r²SCAN+rVV10": 10.38, "HSE06+rVV10": 10.11, "rev-vdW-DF2": 9.99, "RPBE": 10.58}, "binding_energy_eV": {"r²SCAN+rVV10": 2.13, "HSE06+rVV10": 2.19, "rev-vdW-DF2": 1.88, "RPBE": 1.5}, "top_over_the_free_atom_eV": {"r²SCAN+rVV10": 8.25, "HSE06+rVV10": 7.92, "rev-vdW-DF2": 8.11, "RPBE": 9.08}, "deepest_minimum_over_the_solid_metal_eV": {"r²SCAN+rVV10": -1.21}, "top_over_the_solid_metal_eV": {"r²SCAN+rVV10": 9.17}, "deepest_minimum_over_an_adatom_on_the_perfect_sheet_eV": {"r²SCAN+rVV10": -0.19, "HSE06+rVV10": -0.28, "rev-vdW-DF2": -0.26, "RPBE": -0.28}, "top_over_an_adatom_on_the_perfect_sheet_eV": {"r²SCAN+rVV10": 10.19, "HSE06+rVV10": 9.84, "rev-vdW-DF2": 9.73, "RPBE": 10.3}}, "agreement": {"barrier_from_above": "The 4 functionals span 0.59 eV (6% of r²SCAN+rVV10's value), and agree on the sign.", "binding_energy": "The 4 functionals span 0.69 eV (32% of r²SCAN+rVV10's value), and agree on the sign.", "top_over_the_free_atom": "The 4 functionals span 1.16 eV (14% of r²SCAN+rVV10's value), and agree on the sign."}, "rates": {"about": "log₁₀ of the passages a second of an atom at the upper landing, by Arrhenius's law with an assumed, and not calculated, attempt frequency of 10¹³ per second. It leaves out getting away on the far side, and the atom's leaving by easier ways.", "at_100_C": {"r²SCAN+rVV10": -127.2, "HSE06+rVV10": -123.5, "rev-vdW-DF2": -121.9, "RPBE": -129.9, "spread_in_decades": 8.0}, "at_400_C": {"r²SCAN+rVV10": -64.7, "HSE06+rVV10": -62.7, "rev-vdW-DF2": -61.8, "RPBE": -66.2, "spread_in_decades": 4.4}}, "landing_from_above": {"height_A": 4.03, "nearest_neighbours_A": {"S": [3.1, 3.1, 3.11]}, "guest_hirshfeld_moment_muB": 0.0, "guest_bader_charge_e": 0.91, "largest_move_of_a_sheet_atom_A": 0.24, "cell_moment_muB": {"r²SCAN+rVV10": 0.0, "HSE06+rVV10": 0.0, "rev-vdW-DF2": 0.0, "RPBE": 0.0}, "highest_filled_and_lowest_empty_level_from_the_upper_vacuum_eV": {"r²SCAN+rVV10": [-3.65, -3.32], "HSE06+rVV10": [-4.0, -3.19]}}, "top_of_the_path": {"height_A": 0.0, "nearest_neighbours_A": {"Re": [2.3], "S": [2.56, 2.56, 2.94, 2.94, 2.94, 2.94], "Mo": [2.89, 2.89, 3.34, 3.34]}, "guest_hirshfeld_moment_muB": 0.0, "guest_bader_charge_e": 0.59, "sheet_bonds_opened": ["Mo–Re from 3.18 to 4.97 Å", "Mo–Re from 3.18 to 4.97 Å", "Re–S from 2.38 to 4.51 Å", "Re–S from 2.38 to 4.51 Å"], "sheet_bonds_made": ["Re–S from 3.99 to 2.43 Å", "Re–S from 3.99 to 2.43 Å"], "largest_move_of_a_sheet_atom_A": 1.66, "cell_moment_muB": {"r²SCAN+rVV10": 0.0, "HSE06+rVV10": 0.0, "rev-vdW-DF2": 0.0, "RPBE": 0.0}, "highest_filled_and_lowest_empty_level_from_the_upper_vacuum_eV": {"r²SCAN+rVV10": [-5.4, -4.99], "HSE06+rVV10": [-5.71, -4.94]}, "energy_of_bending_the_sheet_alone_eV": 7.45}, "path": {"about": "From above to below, in r²SCAN+rVV10, without the finer mesh. Energies count from the landing from above, and the images' include the smearing's entropy.", "steps": [{"minimum_eV": 0.0, "height_A": 4.03, "nearest_neighbours_A": {"S": [3.1, 3.1, 3.11]}}, {"hop": "not climbed, as it looked far lower than the highest"}, {"minimum_eV": 0.04, "height_A": 4.04, "nearest_neighbours_A": {"S": [3.12, 3.12, 3.12]}}, {"hop": "climbed", "top_eV": 10.41, "images_height_A": [4.04, 3.46, 2.43, 1.09, 0.0, -1.15, -2.62, -3.41, -4.04], "images_eV": [0.04, 1.54, 6.11, 9.64, 10.41, 9.58, 6.49, 1.87, 0.04], "images_cell_moment_muB": [0.0, 0.0, 0.0, 0.0, 0.0, 0.0, 0.0, 0.0, 0.0]}, {"minimum_eV": 0.04, "height_A": -4.04, "nearest_neighbours_A": {"S": [3.12, 3.12, 3.12]}}, {"hop": "not climbed, as it looked far lower than the highest"}, {"minimum_eV": 0.0, "height_A": -4.03, "nearest_neighbours_A": {"S": [3.1, 3.1, 3.11]}}], "crosses_this_far_from_the_axis_A": 0.6, "higher_paths_tops_eV": [11.91, 12.56]}, "structures": {"about": "Cartesian positions in Å, from r²SCAN+rVV10, of the guest and of 24 of the sheet's atoms about its way.", "cell": [[14.276, 8.242, 0.0], [-14.276, 8.242, 0.0], [0.0, 0.0, 17.0]], "empty": ["Mo 3.18 0.01 0.00", "S -3.18 1.84 1.56", "S -3.18 1.84 -1.56", "Re 0.00 0.00 0.00", "S 1.57 -0.91 1.54", "S 1.57 -0.91 -1.54", "Mo -1.60 2.75 0.00", "S 0.00 1.81 1.54", "S 0.00 1.81 -1.54", "S -1.59 4.58 1.56", "Mo 1.60 2.75 0.00", "S 3.18 1.84 1.56", "S 3.18 1.84 -1.56", "Mo -1.58 -2.76 0.00", "S 0.00 -3.67 1.56", "S 0.00 -3.67 -1.56", "Mo 1.58 -2.76 0.00", "S -3.17 -3.66 1.56", "S -3.17 -3.66 -1.56", "S -4.76 -0.91 1.56", "S -4.76 -0.91 -1.56", "Mo -3.18 0.01 0.00", "S -1.57 -0.91 1.54", "S -1.57 -0.91 -1.54"], "landing_from_above": ["K -1.60 0.92 4.03", "Mo 3.19 -0.04 0.00", "S -3.23 1.86 1.55", "S -3.22 1.86 -1.56", "Re 0.20 -0.12 0.00", "S 1.67 -0.96 1.62", "S 1.67 -0.96 -1.61", "Mo -1.68 2.81 0.00", "S -0.04 1.77 1.48", "S -0.05 1.76 -1.49", "S -1.60 4.61 1.58", "Mo 1.58 2.73 0.00", "S 3.17 1.82 1.55", "S 3.17 1.81 -1.56", "Mo -1.57 -2.73 0.00", "S 0.01 -3.66 1.55", "S 0.01 -3.65 -1.56", "Mo 1.63 -2.74 0.00", "S -3.16 -3.64 1.55", "S -3.16 -3.64 -1.56", "S -4.79 -0.92 1.58", "S -4.79 -0.92 -1.57", "Mo -3.28 0.05 0.00", "S -1.55 -0.85 1.48", "S -1.55 -0.84 -1.49"], "top_of_the_path": ["K -0.55 -0.32 0.00", "Mo 3.62 -0.26 0.00", "S -3.15 1.74 1.52", "S -3.14 1.74 -1.52", "Re 1.44 0.83 0.00", "S 1.86 -0.97 1.54", "S 1.86 -0.97 -1.54", "Mo -1.60 2.85 0.00", "S 0.09 2.10 1.54", "S 0.09 2.10 -1.54", "S -1.58 4.66 1.56", "Mo 1.59 3.26 0.00", "S 3.09 1.78 1.50", "S 3.09 1.78 -1.50", "Mo -1.84 -2.91 0.00", "S -0.06 -3.60 1.52", "S -0.06 -3.60 -1.52", "Mo 1.66 -2.81 0.00", "S -3.37 -3.80 1.57", "S -3.37 -3.80 -1.57", "S -4.98 -1.02 1.57", "S -4.98 -1.02 -1.57", "Mo -3.44 -0.14 0.00", "S -2.15 -1.24 1.77", "S -2.15 -1.24 -1.77"]}, "run_times": ["relaxation with r²SCAN+rVV10 in our DFT code (3 atoms): 6 s on 8 vCPUs (AMD EPYC).", "starting structures, relaxed by the learned potential PET-MAD-S 1.6 (81 atoms): 41 s on 4 vCPUs (AMD EPYC).", "r²SCAN+rVV10 relaxations in our DFT code, with searches for lower electronic states, 13 runs (81 to 82 atoms): 72 to 620 s each on 16 vCPUs (AMD EPYC, Intel Xeon).", "a search for resting places and paths, by the learned potential PET-MAD-S 1.6 (82 atoms): 1,347 s on 8 vCPUs (AMD EPYC).", "r²SCAN+rVV10 climbing elastic band in our DFT code, with a search for lower electronic states at its top, 3 runs (82 atoms): 1,376 to 6,537 s each on 16 vCPUs (AMD EPYC, Intel Xeon).", "single points in our DFT code, with searches for lower electronic states, by r²SCAN+rVV10, rev-vdW-DF2, RPBE, 5 runs (1 to 82 atoms): 61 to 2,334 s each on 16 vCPUs (AMD EPYC, Intel Xeon, Intel Xeon 6975P-C).", "HSE06+rVV10 single point in our DFT code, started from r²SCAN+rVV10's, with searches for lower electronic states, 2 runs (82 atoms): 51 to 84 s each on one H100.", "single points in our DFT code, with searches for lower electronic states, by r²SCAN+rVV10 (81 atoms): 364 s on 16 vCPUs (Intel Xeon).", "HSE06+rVV10 single point in our DFT code, started from r²SCAN+rVV10's, with searches for lower electronic states, 2 runs (1 to 81 atoms): 13 to 29 s each on one H200.", "r²SCAN+rVV10 relaxation of the solid metal in our DFT code (1 atoms): 17 s on 8 vCPUs (AMD EPYC)."]}